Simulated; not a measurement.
{"formula": "C24H22O4", "space_group": "P-1", "property": "relaxed structure and formation energy", "method": {"name": "r²SCAN+rVV10", "program": "dft", "known_error": "On molecular and organic crystals with hydrogen in our tests, none with a Hubbard U, it put 14 formation energies 0.1 eV per atom below their measured enthalpies, and made volumes 5% too small, on average. Its competing phases and elements may have used any of our builds. Put on one zero, their energies agreed within 0.13 meV per atom in nine of ten, but about one magnetic run in fifty ended in another state."}, "notes": ["The hull is built from a list of measured and predicted phases of these elements, in the same method. Most of those were relaxed by a learned potential and then loosely by DFT, which in a few left the potential's cell as it was.", "The formation energy leaves out zero-point energy, which matters with so much hydrogen.", "The cohesive energy is relative to free atoms, and not to free molecules.", "An organic compound can lie far above the hull and still keep, since its bonds change only over high barriers.", "The groups are judged by their atoms' distances, and leave out bonds to metals.", "A label such as C1 counts that element's sites, in the structure's order.", "The formation energy is relative to graphite, H₂ molecules and O₂ molecules.", "Our list of phases has no other structure of this formula, so none was compared.", "In a crystal of molecules, the gap in r²SCAN+rVV10 was typically 35 to 45% narrower than by G₀W₀ in our tests."], "structure": {"cell": {"a": 8.063, "b": 8.08, "c": 8.278, "alpha": 116.36, "beta": 106.44, "gamma": 99.76}, "sites": [["C", "2i", 0.0107, 0.0218, 0.2342], ["C", "2i", 0.0571, 0.3258, 0.8359], ["C", "2i", 0.0569, 0.885, 0.2814], ["C", "2i", 0.1126, 0.2214, 0.3555], ["C", "2i", 0.2128, 0.9535, 0.4532], ["C", "2i", 0.2305, 0.3964, 1.0128], ["C", "2i", 0.2642, 0.2869, 0.5298], ["C", "2i", 0.3173, 0.6248, 0.6311], ["C", "2i", 0.3159, 0.1504, 0.5753], ["C", "2i", 0.3564, 0.8557, 0.9746], ["C", "2i", 0.4133, 0.8188, 0.8215], ["C", "2i", 0.4426, 0.0356, 0.1515], ["H", "2i", 0.1086, 0.0259, 0.8978], ["H", "2i", 0.0726, 0.3233, 0.3145], ["H", "2i", 0.1681, 0.588, 0.5822], ["H", "2i", 0.2097, 0.3406, 0.1063], ["H", "2i", 0.2491, 0.8481, 0.4902], ["H", "2i", 0.2427, 0.7429, 0.9528], ["H", "2i", 0.2825, 0.5561, 0.0991], ["H", "2i", 0.3347, 0.3449, 0.9649], ["H", "2i", 0.3552, 0.6256, 0.5143], ["H", "2i", 0.3973, 0.0629, 0.2697], ["H", "2i", 0.4352, 0.2031, 0.7092], ["O", "2i", 0.014, 0.4396, 0.7853], ["O", "2i", 0.3688, 0.4768, 0.6641]], "relaxed_in": "r²SCAN+rVV10", "before_relaxation": {"source": "a measured one from the Crystallography Open Database", "space_group": "P-1", "cell": {"a": 8.129, "b": 8.161, "c": 8.488, "alpha": 116.16, "beta": 106.33, "gamma": 100.2}, "sites": [["C", "2i", 0.0201, 0.0326, 0.2452], ["C", "2i", 0.0513, 0.3131, 0.8236], ["C", "2i", 0.0638, 0.897, 0.2914], ["C", "2i", 0.1228, 0.2299, 0.3625], ["C", "2i", 0.2197, 0.9653, 0.4585], ["C", "2i", 0.2261, 0.3825, 0.9939], ["C", "2i", 0.2726, 0.2948, 0.5323], ["C", "2i", 0.3212, 0.631, 0.6364], ["C", "2i", 0.323, 0.1603, 0.5766], ["C", "2i", 0.3545, 0.8558, 0.9701], ["C", "2i", 0.4152, 0.8219, 0.8242], ["C", "2i", 0.4386, 0.0316, 0.144], ["H", "2i", 0.0826, 0.0113, 0.8695], ["H", "2i", 0.0918, 0.3198, 0.3278], ["H", "2i", 0.1868, 0.5951, 0.5929], ["H", "2i", 0.1976, 0.3627, 0.0904], ["H", "2i", 0.2545, 0.8751, 0.4905], ["H", "2i", 0.2547, 0.7576, 0.9502], ["H", "2i", 0.2907, 0.5214, 0.0498], ["H", "2i", 0.3039, 0.3086, 0.9524], ["H", "2i", 0.3551, 0.6415, 0.5371], ["H", "2i", 0.3962, 0.0526, 0.2424], ["H", "2i", 0.4286, 0.2036, 0.6885], ["O", "2i", 0.0061, 0.4265, 0.778], ["O", "2i", 0.3776, 0.485, 0.6648]]}}, "values": {"formation_energy_eV_per_atom": -0.161, "energy_above_hull_meV_per_atom": 185, "cohesive_energy_eV_per_atom": 5.12, "band_gap_eV": 3.19, "gap_is_direct": false, "least_direct_gap_eV": 3.22, "density_g_per_cm3": 1.43, "volume_Å3_per_atom": 8.71, "magnetic_order": "none", "covalent_groups_of_non_metals_per_formula_unit": {"C24H22O4": 1}, "dimensions_of_bonding": 0, "is_polar": false, "nearest_neighbours_Å": {"C–H": 1.08, "C–O": 1.23, "C–C": 1.38}, "neighbours": {"C1, C4, C5, C9, C10 and C12": "1 H at 1.08 to 1.09 Å and 2 C at 1.38 to 1.40 Å (C–C–C 119 to 122°)", "C2 and C7": "1 O at 1.23 to 1.35 Å and 2 C at 1.40 to 1.50 Å", "C3 and C11": "3 C at 1.39 to 1.50 Å", "C6": "3 H at 1.09 Å and 1 C at 1.50 Å", "C8": "2 H at 1.09 and 1.10 Å (109° apart), 1 O at 1.44 Å and 1 C at 1.50 Å (O–C–C 108°)", "H1, H2, H3, H4, H5, H6, H7, H8, H9, H10 and H11": "1 C at 1.08 to 1.10 Å", "O1": "1 C at 1.23 Å", "O2": "2 C at 1.35 and 1.44 Å (118° apart)"}, "lowest_mixture_of_other_formulas": [{"formula": "C", "share_of_atoms": 0.41}, {"formula": "CH4", "space_group": "I-43m", "share_of_atoms": 0.35, "formation_energy_eV_per_atom": -0.258, "structure_is_from": "the Materials Project"}, {"formula": "H2O", "space_group": "R-3", "share_of_atoms": 0.24, "formation_energy_eV_per_atom": -1.067, "structure_is_from": "the Materials Project"}], "energy_above_that_mixture_meV_per_atom": 185}, "measured": ["Measured at 100 K: a = 8.129 Å, b = 8.161 Å, c = 8.488 Å, α = 116.16°, β = 106.33° and γ = 100.20° (Al-Mohammed et al., Acta Crystallographica E, 2011; COD 2232897). The relaxed volume is 4.2% smaller. In the measured cell, the relaxed fractional coordinates put every atom but H within 0.14 Å of its measured place, and every H within 0.43 Å. A measured place of H is often rough, above all where it was found with X-rays, which hardly see H and put it too near the atom that it is bonded to."], "notes_on_the_results": {"notes": ["DFT reaches this structure both by itself and after a learned potential has taken the relaxation's first steps. No distortion of lower symmetry was looked for, except any that an order of spins or orbitals brings, so the crystal may be unstable against one.", "The strongest bonds, judged by their lengths, form separate C₂₄H₂₂O₄ groups, and the shortest contact between those is H–H at 2.18 Å. Between atoms other than H it is C–O at 3.04 Å.", "No moments survive from a start with parallel spins.", "The band gap is indirect, from the zone-boundary point k = (0, 0.5, 0) to the zone-boundary point k = (0.5, −0.5, 0). The least direct gap lies at a point near k = (0.16, −0.49, 0.05). Here k is in the reciprocal axes of the conventional cell."]}, "run_times": {"relaxation_and_ground_state": ["The learned potential PET-MAD, first guess at the structure, which DFT may not use (50 atoms): 38 s on 4 vCPUs (AMD EPYC).", "r²SCAN+rVV10 single point, 2 runs (50 atoms, 3×3×3 k-mesh, spin-polarised): 11 to 12 s each on 16 vCPUs (AMD EPYC).", "r²SCAN+rVV10 relaxation, 3 runs (50 atoms): from 21 s (18 k-points, 14 steps) to 30 s (3×3×3 k-mesh, 16 steps) on 16 vCPUs (AMD EPYC), summing to 78 s.", "r²SCAN+rVV10 single point with band energies, 3 runs (50 atoms, 3×3×3 k-mesh): from 12 s (bands at 45 k-points) to 14 s (bands at 120 k-points) on 16 vCPUs (AMD EPYC), summing to 39 s.", "Together these used 40 vCPU-minutes."]}}